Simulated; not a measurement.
{"formula": "RbV(SO4)2", "space_group": "P-3", "property": "effective masses", "method": {"name": "r²SCAN+U without spin–orbit coupling or phonons, as the bare bands' conductivity masses, averaged over each edge's carriers at 300 K", "program": "The DFT code and BoltzTraP2 26.3.1"}, "notes": ["A carrier's mass is the harmonic mean over directions.", "The distance to the next band is the least at one k-point, among the states within 0.1 eV of the edge.", "A density-of-states mass is that of one band with both spins which would hold as many carriers.", "The moments are held in their order, which a real crystal may have lost at 300 K. Another order, even of nearly the same energy, can halve or double a heavy mass.", "Values are capped at 50 mₑ. A heavier mass is only rough, and the interpolation's noise can make it far too light.", "These masses can depend strongly on the U, and with the same U two codes differed by a quarter in one of our tests. Real carriers in such a crystal may hop as small polarons, which are left out.", "The remaining notes are on the crystal's structure and ground state.", "In our tests on oxides, the gap in r²SCAN with a U missed measured ones by 0.5 eV on average, and was about as often too wide as too narrow.", "r²SCAN+U can choose the wrong magnetic order, or give one to a crystal that really has none."], "caution": "Some of these results are doubtful; see the notes after them.", "structure": {"cell": {"a": 4.853, "c": 8.367}, "sites": [["Rb", "1a", 0, 0, 0], ["V", "1b", 0, 0, 0.5], ["S", "2d", "1/3", "2/3", 0.2973], ["O", "2d", "1/3", "2/3", 0.1239], ["O", "6g", 0.0665, 0.3604, 0.3575]], "relaxed_in": "r²SCAN+U (U = 1 eV on V)", "starting_structure": "a calculated one from the Open Quantum Materials Database"}, "values": {"electron_mass_mₑ": 8.2, "electron_masses_by_direction_mₑ": {"in the ab plane": 5.5, "along c": "over 50"}, "electron_density_of_states_mass_mₑ": 4.5, "effective_density_of_conduction_states_at_300_K_per_cm3": 2.4e+20, "conduction_bottom_at": "Γ", "distance_to_the_next_conduction_band_of_its_spin_eV": 2.04, "distance_to_the_conduction_bottom_of_the_other_spin_eV": 1.3, "hole_mass_mₑ": 5.9, "hole_masses_by_direction_mₑ": {"in the ab plane": 3.9, "along c": "over 50"}, "hole_density_of_states_mass_mₑ": 8.6, "effective_density_of_valence_states_at_300_K_per_cm3": 6.3e+20, "valence_top_at": "L", "distance_to_the_next_valence_band_of_its_spin_eV": 0.09, "distance_to_the_valence_top_of_the_other_spin_eV": 1.56}, "ground_state": {"method": "r²SCAN+U", "program": "dft", "energy_above_hull_meV_per_atom": 0, "magnetic_order": "ferromagnetic", "kind_of_order_is_decided_in_this_method": false}, "notes_on_the_results": {"notes": ["Electrons, whose edge lies at Γ: 5.50 mₑ in the ab plane and 420 along c, with a harmonic mean of 8.20. Their density-of-states mass, that of one band with both spins which would hold as many carriers as all their valleys do, is 4.53 mₑ. At the edge's own wavevector, the next band of its spin lies 2.23 eV higher. Among the states within 0.1 eV of the edge, that vertical distance falls to about 2.04 eV. The other spin's edge lies about 1.30 eV higher.", "Holes, whose edge lies at L: 3.94 mₑ in the ab plane and 650 along c, with a harmonic mean of 5.89. Their density-of-states mass, that of one band with both spins which would hold as many carriers as all their valleys do, is 8.62 mₑ. At the edge's own wavevector, the next band of its spin lies 0.42 eV lower. Among the states within 0.1 eV of the edge, that vertical distance falls to about 0.09 eV. The other spin's edge lies about 1.56 eV lower.", "The gap of these bands, 1.60 eV, is well under HSE06's, 3.27, but HSE06 can overstate the gaps of such compounds, so either may be the nearer.", "The remaining notes are on the crystal's structure and ground state.", "The magnetic order is undecided, since the lowest states are too close to rank with confidence."], "on_the_method": {"known_error": "We have no test on magnets or on bands as narrow as its electrons' and holes', whose masses depend strongly on the functional and the U, and whose real carriers often hop as small polarons."}}, "run_times": {"this_property": ["r²SCAN+U single point with band energies, 5 runs (12 atoms, 288 k-points, spin-polarised): from 16 s (bands at 68 k-points) to 46 s (bands at 320 k-points) on 16 vCPUs (Intel Xeon), summing to 2.3 min.", "BoltzTraP2, band interpolation and Boltzmann transport (12 atoms, 3 bands, 366 irreducible k-points): 5 s on 4 vCPUs (AMD EPYC).", "Together these used 37 vCPU-minutes."]}}